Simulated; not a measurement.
{"material": "amorphous Si₀.₇Ca₀.₃O₁.₀₃N₀.₄₄ on GaN", "family": "amorphous insulators on GaN and silicon carbide", "design": {"channel": "GaN", "host": "Si", "guest": "Ca", "share": 0.3, "nitrogen": 0.3}, "what": "one periodic stack of amorphous Si₀.₇Ca₀.₃O₁.₀₃N₀.₄₄ and GaN(0001), with two interfaces", "formula": "Ca15Ga120H18N144O58Si35", "method": "Quenched from the melt with the learned potential PET-MAD, and partly relaxed in r²SCAN with the channel's inner planes held. The barriers use this stack's line-up, HSE06 edges for the channel, and dielectric-dependent PBE0 edges for the vibrating glass. The channel is two mirrored halves, whose backs are capped with hydrogen and face each other across a gap.", "check_against_measurements": {"summary": "Barriers for holes were compared with 18 photoemission values from three groups, mostly of simple oxides on GaN. A change of insulator within one group's values was 0.63 eV off, against 1.03 eV for predicting no change, but among the metal oxides alone it was hardly better than predicting no change. Barriers for electrons failed the same check (1.6 eV off, no better than no change), and oxynitrides, the interface's own dipole and the other properties are unchecked.", "properties": {"barrier for holes": {"bar": "missed, with an error in a change of 0.63 eV, where 0.5 was allowed and predicting no change gives 1.03", "least_change_taken_as_resolved": "0.65 eV"}}, "failed": {"barrier for electrons": "an error in a change of 1.63 eV, against a bar of 0.50 and 1.60 for predicting no change"}}, "known_limit": "Against 12 measured cases on GaN and SiC, ten of this method's conduction edges were within about 0.8 eV, as often high as low. MgO's was about 3 eV too low, and that of an oxide of Al and Ti 1.5 eV too high. So a change in the barrier for electrons between insulators was no better than predicting none.", "caveats": ["By our own rule, a cell is partly crystallised if its cations' strongest Bragg peak is over half a perfect crystal's. Glassy ones have 0.15 to 0.4 of it, and some lie between.", "The hybrid's gaps of these glasses can miss those of real films by about 2 eV either way. Silica's is 9.9 eV against a measured 8.9 (Afanas'ev and Stesmans, 2000), and MgO's barriers on GaN are 2.3 eV for holes and 0.1 for electrons, against a measured 1.2 and 2.8 (Supardan and colleagues, 2019)."], "against_photoemission": "This very pair wasn't compared. In the check's SiO₂ on GaN, the barrier for holes is within 0.1 eV of the median of 2 series of measurements (whose values span 1.2 eV). Nitrogen moves the valence edge, and this design may miss by another amount.", "quench_ps": 13.8, "partly_crystallised": false, "strongest_bragg_peak_of_the_cations": 0.157, "barriers_ev": {"electrons": 3.503, "holes": -0.274}, "r2scan_gap_at_one_k_point_ev": 0.631, "largest_force_left_ev_angstrom": 0.11, "structure_from_learned_potential": {"lattice_angstrom": [[9.567, 5.524, 0.0], [-9.567, 5.524, 0.0], [0.0, 0.0, 47.193]], "sites_fractional": [["Ga", 0.0031, 0.498, 0.5945], ["Ga", 0.1604, 0.8264, 0.5977], ["Ga", 0.0026, 0.9985, 0.5938], ["Ga", 0.1681, 0.3306, 0.5961], ["Ga", 0.3395, 0.6798, 0.5926], ["Ga", 0.3299, 0.1628, 0.5936], ["Ga", 0.5012, 0.5, 0.5969], ["Ga", 0.6766, 0.831, 0.5927], ["Ga", 0.4899, 0.9812, 0.5924], ["Ga", 0.6604, 0.3267, 0.5929], ["Ga", 0.8294, 0.6558, 0.5963], ["Ga", 0.8312, 0.1608, 0.5934], ["N", 0.1662, 0.6663, 0.581], ["N", 0.3277, 0.9928, 0.5819], ["N", 0.1672, 0.1666, 0.5799], ["N", 0.334, 0.5047, 0.5838], ["N", 0.5111, 0.8309, 0.5783], ["N", 0.495, 0.3312, 0.581], ["N", 0.6681, 0.6597, 0.5804], ["N", 0.8379, 1.0, 0.5792], ["N", 0.6587, 0.1566, 0.5822], ["N", 0.8333, 0.4922, 0.5812], ["N", 0.9958, 0.826, 0.5823], ["N", 0.0005, 0.3302, 0.582], ["Ga", 0.1662, 0.6671, 0.5394], ["Ga", 0.3316, 0.9988, 0.5397], ["Ga", 0.1663, 0.1667, 0.5391], ["Ga", 0.3339, 0.5004, 0.5405], ["Ga", 0.502, 0.833, 0.5379], ["Ga", 0.4989, 0.3337, 0.5395], ["Ga", 0.6671, 0.6653, 0.5395], ["Ga", 0.8341, 0.9997, 0.5387], ["Ga", 0.6659, 0.1654, 0.5395], ["Ga", 0.8338, 0.5, 0.5396], ["Ga", 0.9991, 0.832, 0.5403], ["Ga", 0.0007, 0.3331, 0.5399], ["N", 0.0, 0.5, 0.5259], ["N", 0.1667, 0.8333, 0.5259], ["N", 0.0, 0.0, 0.5259], ["N", 0.1667, 0.3333, 0.5259], ["N", 0.3333, 0.6667, 0.5259], ["N", 0.3333, 0.1667, 0.5259], ["N", 0.5, 0.5, 0.5259], ["N", 0.6667, 0.8333, 0.5259], ["N", 0.5, 0.0, 0.5259], ["N", 0.6667, 0.3333, 0.5259], ["N", 0.8333, 0.6667, 0.5259], ["N", 0.8333, 0.1667, 0.5259], ["Ga", 0.0, 0.5, 0.4845], ["Ga", 0.1667, 0.8333, 0.4845], ["Ga", 0.0, 0.0, 0.4845], ["Ga", 0.1667, 0.3333, 0.4845], ["Ga", 0.3333, 0.6667, 0.4845], ["Ga", 0.3333, 0.1667, 0.4845], ["Ga", 0.5, 0.5, 0.4845], ["Ga", 0.6667, 0.8333, 0.4845], ["Ga", 0.5, 0.0, 0.4845], ["Ga", 0.6667, 0.3333, 0.4845], ["Ga", 0.8333, 0.6667, 0.4845], ["Ga", 0.8333, 0.1667, 0.4845], ["N", 0.1667, 0.6667, 0.4709], ["N", 0.3333, 1.0, 0.4709], ["N", 0.1667, 0.1667, 0.4709], ["N", 0.3333, 0.5, 0.4709], ["N", 0.5, 0.8333, 0.4709], ["N", 0.5, 0.3333, 0.4709], ["N", 0.6667, 0.6667, 0.4709], ["N", 0.8333, 1.0, 0.4709], ["N", 0.6667, 0.1667, 0.4709], ["N", 0.8333, 0.5, 0.4709], ["N", 0.0, 0.8333, 0.4709], ["N", 1.0, 0.3333, 0.4709], ["Ga", 0.1667, 0.6667, 0.4294], ["Ga", 0.3333, 1.0, 0.4294], ["Ga", 0.1667, 0.1667, 0.4294], ["Ga", 0.3333, 0.5, 0.4294], ["Ga", 0.5, 0.8333, 0.4294], ["Ga", 0.5, 0.3333, 0.4294], ["Ga", 0.6667, 0.6667, 0.4294], ["Ga", 0.8333, 1.0, 0.4294], ["Ga", 0.6667, 0.1667, 0.4294], ["Ga", 0.8333, 0.5, 0.4294], ["Ga", 0.0, 0.8333, 0.4294], ["Ga", 1.0, 0.3333, 0.4294], ["N", 0.0, 0.5, 0.4159], ["N", 0.1667, 0.8333, 0.4159], ["N", 0.0, 0.0, 0.4159], ["N", 0.1667, 0.3333, 0.4159], ["N", 0.3333, 0.6667, 0.4159], ["N", 0.3333, 0.1667, 0.4159], ["N", 0.5, 0.5, 0.4159], ["N", 0.6667, 0.8333, 0.4159], ["N", 0.5, 0.0, 0.4159], ["N", 0.6667, 0.3333, 0.4159], ["N", 0.8333, 0.6667, 0.4159], ["N", 0.8333, 0.1667, 0.4159], ["Ga", 0.0, 0.5, 0.3744], ["Ga", 0.1667, 0.8333, 0.3744], ["Ga", 0.0, 0.0, 0.3744], ["Ga", 0.1667, 0.3333, 0.3744], ["Ga", 0.3333, 0.6667, 0.3744], ["Ga", 0.3333, 0.1667, 0.3744], ["Ga", 0.5, 0.5, 0.3744], ["Ga", 0.6667, 0.8333, 0.3744], ["Ga", 0.5, 0.0, 0.3744], ["Ga", 0.6667, 0.3333, 0.3744], ["Ga", 0.8333, 0.6667, 0.3744], ["Ga", 0.8333, 0.1667, 0.3744], ["N", 0.1667, 0.6667, 0.3608], ["N", 0.3333, 1.0, 0.3608], ["N", 0.1667, 0.1667, 0.3608], ["N", 0.3333, 0.5, 0.3608], ["N", 0.5, 0.8333, 0.3608], ["N", 0.5, 0.3333, 0.3608], ["N", 0.6667, 0.6667, 0.3608], ["N", 0.8333, 1.0, 0.3608], ["N", 0.6667, 0.1667, 0.3608], ["N", 0.8333, 0.5, 0.3608], ["N", 0.0, 0.8333, 0.3608], ["N", 1.0, 0.3333, 0.3608], ["H", 0.3333, 1.0, 0.3392], ["H", 0.1667, 0.1667, 0.3392], ["H", 0.3333, 0.5, 0.3392], ["H", 0.5, 0.8333, 0.3392], ["H", 0.6667, 0.6667, 0.3392], ["H", 0.6667, 0.1667, 0.3392], ["H", 0.8333, 0.5, 0.3392], ["H", 0.0, 0.8333, 0.3392], ["H", 1.0, 0.3333, 0.3392], ["Ga", 0.0039, 0.5067, 0.0061], ["Ga", 0.1676, 0.8429, 0.9989], ["Ga", 0.0006, 0.0083, 0.9997], ["Ga", 0.1703, 0.3404, 0.9979], ["Ga", 0.3447, 0.6743, 0.0007], ["Ga", 0.3303, 0.1707, 0.0001], ["Ga", 0.5065, 0.5044, 0.9981], ["Ga", 0.6721, 0.8422, 0.0029], ["Ga", 0.5029, 0.0115, 0.002], ["Ga", 0.6736, 0.3421, 0.998], ["Ga", 0.8396, 0.6767, 0.0013], ["Ga", 0.832, 0.1762, 0.002], ["N", 0.1742, 0.6748, 0.0118], ["N", 0.3321, 0.0059, 0.0135], ["N", 0.1679, 0.1732, 0.014], ["N", 0.3401, 0.5057, 0.0127], ["N", 0.5051, 0.8422, 0.0148], ["N", 0.5025, 0.3361, 0.0119], ["N", 0.669, 0.6725, 0.013], ["N", 0.8351, 0.0082, 0.0147], ["N", 0.6668, 0.1776, 0.015], ["N", 0.8373, 0.5072, 0.0143], ["N", 0.0038, 0.844, 0.0143], ["N", 0.0048, 0.3405, 0.0141], ["Ga", 0.1692, 0.6694, 0.0553], ["Ga", 0.3328, 0.001, 0.055], ["Ga", 0.1667, 0.1672, 0.0549], ["Ga", 0.3343, 0.4998, 0.0544], ["Ga", 0.5009, 0.8346, 0.0558], ["Ga", 0.5003, 0.3333, 0.0542], ["Ga", 0.6663, 0.6667, 0.0551], ["Ga", 0.8344, 0.0009, 0.0557], ["Ga", 0.6666, 0.1684, 0.0556], ["Ga", 0.8321, 0.5, 0.0559], ["Ga", 0.0009, 0.8355, 0.0552], ["Ga", 0.0013, 0.3329, 0.0558], ["N", 0.0, 0.5, 0.0686], ["N", 0.1667, 0.8333, 0.0686], ["N", 0.0, 0.0, 0.0686], ["N", 0.1667, 0.3333, 0.0686], ["N", 0.3333, 0.6667, 0.0686], ["N", 0.3333, 0.1667, 0.0686], ["N", 0.5, 0.5, 0.0686], ["N", 0.6667, 0.8333, 0.0686], ["N", 0.5, 0.0, 0.0686], ["N", 0.6667, 0.3333, 0.0686], ["N", 0.8333, 0.6667, 0.0686], ["N", 0.8333, 0.1667, 0.0686], ["Ga", 0.0, 0.5, 0.1101], ["Ga", 0.1667, 0.8333, 0.1101], ["Ga", 0.0, 0.0, 0.1101], ["Ga", 0.1667, 0.3333, 0.1101], ["Ga", 0.3333, 0.6667, 0.1101], ["Ga", 0.3333, 0.1667, 0.1101], ["Ga", 0.5, 0.5, 0.1101], ["Ga", 0.6667, 0.8333, 0.1101], ["Ga", 0.5, 0.0, 0.1101], ["Ga", 0.6667, 0.3333, 0.1101], ["Ga", 0.8333, 0.6667, 0.1101], ["Ga", 0.8333, 0.1667, 0.1101], ["N", 0.1667, 0.6667, 0.1236], ["N", 0.3333, 1.0, 0.1236], ["N", 0.1667, 0.1667, 0.1236], ["N", 0.3333, 0.5, 0.1236], ["N", 0.5, 0.8333, 0.1236], ["N", 0.5, 0.3333, 0.1236], ["N", 0.6667, 0.6667, 0.1236], ["N", 0.8333, 1.0, 0.1236], ["N", 0.6667, 0.1667, 0.1236], ["N", 0.8333, 0.5, 0.1236], ["N", 0.0, 0.8333, 0.1236], ["N", 1.0, 0.3333, 0.1236], ["Ga", 0.1667, 0.6667, 0.1651], ["Ga", 0.3333, 1.0, 0.1651], ["Ga", 0.1667, 0.1667, 0.1651], ["Ga", 0.3333, 0.5, 0.1651], ["Ga", 0.5, 0.8333, 0.1651], ["Ga", 0.5, 0.3333, 0.1651], ["Ga", 0.6667, 0.6667, 0.1651], ["Ga", 0.8333, 1.0, 0.1651], ["Ga", 0.6667, 0.1667, 0.1651], ["Ga", 0.8333, 0.5, 0.1651], ["Ga", 0.0, 0.8333, 0.1651], ["Ga", 1.0, 0.3333, 0.1651], ["N", 0.0, 0.5, 0.1787], ["N", 0.1667, 0.8333, 0.1787], ["N", 0.0, 0.0, 0.1787], ["N", 0.1667, 0.3333, 0.1787], ["N", 0.3333, 0.6667, 0.1787], ["N", 0.3333, 0.1667, 0.1787], ["N", 0.5, 0.5, 0.1787], ["N", 0.6667, 0.8333, 0.1787], ["N", 0.5, 0.0, 0.1787], ["N", 0.6667, 0.3333, 0.1787], ["N", 0.8333, 0.6667, 0.1787], ["N", 0.8333, 0.1667, 0.1787], ["Ga", 0.0, 0.5, 0.2201], ["Ga", 0.1667, 0.8333, 0.2201], ["Ga", 0.0, 0.0, 0.2201], ["Ga", 0.1667, 0.3333, 0.2201], ["Ga", 0.3333, 0.6667, 0.2201], ["Ga", 0.3333, 0.1667, 0.2201], ["Ga", 0.5, 0.5, 0.2201], ["Ga", 0.6667, 0.8333, 0.2201], ["Ga", 0.5, 0.0, 0.2201], ["Ga", 0.6667, 0.3333, 0.2201], ["Ga", 0.8333, 0.6667, 0.2201], ["Ga", 0.8333, 0.1667, 0.2201], ["N", 0.1667, 0.6667, 0.2337], ["N", 0.3333, 1.0, 0.2337], ["N", 0.1667, 0.1667, 0.2337], ["N", 0.3333, 0.5, 0.2337], ["N", 0.5, 0.8333, 0.2337], ["N", 0.5, 0.3333, 0.2337], ["N", 0.6667, 0.6667, 0.2337], ["N", 0.8333, 1.0, 0.2337], ["N", 0.6667, 0.1667, 0.2337], ["N", 0.8333, 0.5, 0.2337], ["N", 0.0, 0.8333, 0.2337], ["N", 1.0, 0.3333, 0.2337], ["H", 0.3333, 1.0, 0.2553], ["H", 0.1667, 0.1667, 0.2553], ["H", 0.3333, 0.5, 0.2553], ["H", 0.5, 0.8333, 0.2553], ["H", 0.6667, 0.6667, 0.2553], ["H", 0.6667, 0.1667, 0.2553], ["H", 0.8333, 0.5, 0.2553], ["H", 0.0, 0.8333, 0.2553], ["H", 1.0, 0.3333, 0.2553], ["Si", 0.085, 0.6491, 0.6543], ["Si", 0.081, 0.225, 0.7463], ["Ca", 0.921, 0.795, 0.6687], ["N", 0.1894, 0.5052, 0.8361], ["N", 0.1974, 0.1749, 0.6818], ["O", 0.854, 0.0121, 0.6772], ["O", 0.5649, 0.9501, 0.8454], ["O", 0.3904, 0.7542, 0.8106], ["O", 0.3682, 0.1044, 0.8268], ["O", 0.6377, 0.1684, 0.9205], ["N", 0.8108, 0.1722, 0.9629], ["N", 0.5415, 0.5233, 0.6366], ["N", 0.4865, 0.9527, 0.6734], ["Ca", 0.9202, 0.8351, 0.7519], ["Ca", 0.1103, 0.6196, 0.7248], ["Ca", 0.3076, 0.825, 0.8808], ["Si", 0.8493, 0.6525, 0.8939], ["O", 0.0334, 0.2372, 0.8805], ["O", 0.9499, 0.1245, 0.7252], ["O", 0.2968, 0.2457, 0.7942], ["Si", 0.5258, 0.2352, 0.8279], ["N", 0.6786, 0.6952, 0.6821], ["Si", 0.3405, 0.2186, 0.7614], ["Si", 0.1913, 0.2605, 0.8806], ["Si", 0.518, 0.8531, 0.9512], ["O", 0.7123, 0.5536, 0.9142], ["O", 0.9331, 0.5942, 0.7505], ["O", 0.8205, 0.9262, 0.78], ["Si", 0.2592, 0.55, 0.8699], ["O", 0.4366, 0.5831, 0.7158], ["N", 0.9857, 0.044, 0.9603], ["O", 0.2804, 0.1495, 0.9589], ["N", 0.243, 0.2364, 0.8501], ["O", 0.6409, 0.3277, 0.632], ["Ca", 0.404, 0.476, 0.8175], ["Si", 0.8422, 0.0026, 0.6428], ["Si", 0.3964, 0.8028, 0.6561], ["O", 0.1855, 0.3069, 0.6348], ["O", 0.1969, 0.7659, 0.8388], ["O", 0.9123, 0.5472, 0.886], ["O", 0.3657, 0.0432, 0.9157], ["Si", 0.5045, 0.7844, 0.838], ["N", 0.487, 0.9799, 0.9634], ["O", 0.8599, 0.6871, 0.9635], ["N", 0.6681, 0.0554, 0.7736], ["O", 0.8201, 0.1323, 0.6323], ["Si", 0.5988, 0.1426, 0.7586], ["O", 0.1333, 0.637, 0.79], ["N", 0.7107, 0.8392, 0.6322], ["O", 0.6849, 0.2959, 0.7478], ["O", 0.0085, 0.5867, 0.939], ["Ca", 0.4418, 0.1669, 0.6699], ["Si", 0.5858, 0.9803, 0.7016], ["O", 0.5117, 0.0229, 0.7284], ["N", 0.6638, 0.2266, 0.8336], ["N", 0.4114, 0.1042, 0.7646], ["N", 0.0034, 0.0198, 0.6342], ["O", 0.4042, 0.5635, 0.7732], ["O", 0.4124, 0.6968, 0.9621], ["O", 0.3066, 0.0467, 0.7093], ["O", 0.0313, 0.9089, 0.7084], ["N", 0.4393, 0.3689, 0.7447], ["Si", 0.3651, 0.4732, 0.7442], ["O", 0.9523, 0.7351, 0.7955], ["O", 0.45, 0.6885, 0.6552], ["N", 0.1735, 0.58, 0.8969], ["O", 0.6887, 0.6953, 0.7394], ["O", 0.9837, 0.6044, 0.6817], ["Si", 0.9978, 0.7284, 0.9451], ["Si", 0.7717, 0.2724, 0.9409], ["Si", 0.889, 0.1984, 0.8957], ["Si", 0.1409, 0.1814, 0.9473], ["O", 0.882, 0.4649, 0.8033], ["O", 0.1027, 0.9978, 0.8153], ["Si", 0.8914, 0.1503, 0.6962], ["Si", 0.1636, 0.1549, 0.6466], ["Si", 0.235, 0.1432, 0.8231], ["O", 0.6008, 0.8546, 0.716], ["O", 0.8102, 0.6026, 0.6358], ["N", 0.8342, 0.1017, 0.8217], ["N", 0.1828, 0.3394, 0.9589], ["O", 0.5436, 0.5039, 0.9594], ["N", 0.9053, 0.3365, 0.916], ["O", 0.6835, 0.888, 0.959], ["O", 0.9708, 0.776, 0.9138], ["O", 0.3759, 0.8302, 0.6225], ["O", 0.9885, 0.3042, 0.684], ["Si", 0.1626, 0.0659, 0.7097], ["O", 0.6119, 0.7463, 0.8227], ["Ca", 0.839, 0.3573, 0.6637], ["Si", 0.497, 0.0334, 0.9296], ["O", 0.9831, 0.2047, 0.775], ["Ca", 0.6771, 0.471, 0.7295], ["Ca", 0.9916, 0.3421, 0.8127], ["O", 0.1407, 0.8387, 0.9606], ["Si", 0.2228, 0.6573, 0.8202], ["N", 0.2022, 0.1816, 0.9124], ["Ca", 0.2143, 0.8896, 0.7983], ["Si", 0.5996, 0.6898, 0.6515], ["Si", 0.0099, 0.5121, 0.9084], ["Ca", 0.5753, 0.7899, 0.774], ["O", 0.2377, 0.6933, 0.6691], ["O", 0.4883, 0.3164, 0.922], ["N", 0.1715, 0.1282, 0.745], ["N", 0.4158, 0.6962, 0.8665], ["Si", 0.6065, 0.7063, 0.712], ["O", 0.5499, 0.3886, 0.8275], ["O", 0.103, 0.7829, 0.6362], ["Si", 0.8192, 0.0706, 0.7862], ["N", 0.1879, 0.3923, 0.7361], ["Si", 0.3493, 0.9863, 0.7368], ["Si", 0.6584, 0.4733, 0.6479], ["Si", 0.8379, 0.0447, 0.9494], ["Ca", 0.8651, 0.8629, 0.8256], ["Si", 0.9645, 0.6024, 0.7843], ["O", 0.4937, 0.8879, 0.9178], ["O", 0.6513, 0.4097, 0.6796], ["Si", 0.6238, 0.4437, 0.9394], ["O", 0.2411, 0.8319, 0.7455], ["N", 0.7068, 0.3681, 0.9579], ["Si", 0.7072, 0.103, 0.841], ["O", 0.7698, 0.152, 0.8729], ["O", 0.7333, 0.1307, 0.6995], ["O", 0.2919, 0.4314, 0.8856], ["O", 0.8162, 0.6967, 0.8643], ["O", 0.0287, 0.5095, 0.634], ["Ca", 0.338, 0.5139, 0.9306], ["Si", 0.342, 0.1741, 0.9251], ["Ca", 0.7833, 0.4927, 0.8406], ["O", 0.2935, 0.1366, 0.6326], ["O", 0.8426, 0.0591, 0.9155], ["Ca", 0.2344, 0.4107, 0.6825]]}, "structure_after_r2scan": {"lattice_angstrom": [[9.567, 5.524, 0.0], [-9.567, 5.524, 0.0], [0.0, 0.0, 47.193]], "sites_fractional": [["Ga", 0.9995, 0.4943, 0.5944], ["Ga", 0.1585, 0.8222, 0.5979], ["Ga", 0.0001, 0.9957, 0.594], ["Ga", 0.1655, 0.3274, 0.5964], ["Ga", 0.3365, 0.6761, 0.5927], ["Ga", 0.3275, 0.1603, 0.5941], ["Ga", 0.4992, 0.4971, 0.5965], ["Ga", 0.6736, 0.8276, 0.5929], ["Ga", 0.4878, 0.9783, 0.5929], ["Ga", 0.6589, 0.3244, 0.5928], ["Ga", 0.8271, 0.6532, 0.5964], ["Ga", 0.8288, 0.1573, 0.5935], ["N", 0.1633, 0.6624, 0.5808], ["N", 0.326, 0.9903, 0.5822], ["N", 0.1653, 0.164, 0.5799], ["N", 0.3314, 0.5012, 0.5834], ["N", 0.5085, 0.8283, 0.5783], ["N", 0.4927, 0.3281, 0.5808], ["N", 0.6665, 0.6575, 0.5802], ["N", 0.8353, 0.9966, 0.5791], ["N", 0.6571, 0.1543, 0.5819], ["N", 0.8312, 0.4904, 0.5809], ["N", 0.9945, 0.8236, 0.5823], ["N", 0.9982, 0.327, 0.582], ["Ga", 0.1658, 0.6667, 0.5396], ["Ga", 0.3313, 0.9985, 0.54], ["Ga", 0.1661, 0.1665, 0.5394], ["Ga", 0.3334, 0.4999, 0.5406], ["Ga", 0.5019, 0.8329, 0.5381], ["Ga", 0.4984, 0.3332, 0.5397], ["Ga", 0.6671, 0.6653, 0.5396], ["Ga", 0.8338, 0.9994, 0.5389], ["Ga", 0.6655, 0.1649, 0.5397], ["Ga", 0.8336, 0.4999, 0.5397], ["Ga", 0.9988, 0.8315, 0.5406], ["Ga", 0.0005, 0.3327, 0.5401], ["N", 0.0, 0.5, 0.5259], ["N", 0.1667, 0.8333, 0.5259], ["N", 0.0, 0.0, 0.5259], ["N", 0.1667, 0.3333, 0.5259], ["N", 0.3333, 0.6667, 0.5259], ["N", 0.3333, 0.1667, 0.5259], ["N", 0.5, 0.5, 0.5259], ["N", 0.6667, 0.8333, 0.5259], ["N", 0.5, 0.0, 0.5259], ["N", 0.6667, 0.3333, 0.5259], ["N", 0.8333, 0.6667, 0.5259], ["N", 0.8333, 0.1667, 0.5259], ["Ga", 0.0, 0.5, 0.4845], ["Ga", 0.1667, 0.8333, 0.4845], ["Ga", 0.0, 0.0, 0.4845], ["Ga", 0.1667, 0.3333, 0.4845], ["Ga", 0.3333, 0.6667, 0.4845], ["Ga", 0.3333, 0.1667, 0.4845], ["Ga", 0.5, 0.5, 0.4845], ["Ga", 0.6667, 0.8333, 0.4845], ["Ga", 0.5, 0.0, 0.4845], ["Ga", 0.6667, 0.3333, 0.4845], ["Ga", 0.8333, 0.6667, 0.4845], ["Ga", 0.8333, 0.1667, 0.4845], ["N", 0.1667, 0.6667, 0.4709], ["N", 0.3333, 1.0, 0.4709], ["N", 0.1667, 0.1667, 0.4709], ["N", 0.3333, 0.5, 0.4709], ["N", 0.5, 0.8333, 0.4709], ["N", 0.5, 0.3333, 0.4709], ["N", 0.6667, 0.6667, 0.4709], ["N", 0.8333, 1.0, 0.4709], ["N", 0.6667, 0.1667, 0.4709], ["N", 0.8333, 0.5, 0.4709], ["N", 0.0, 0.8333, 0.4709], ["N", 1.0, 0.3333, 0.4709], ["Ga", 0.1667, 0.6667, 0.4294], ["Ga", 0.3333, 1.0, 0.4294], ["Ga", 0.1667, 0.1667, 0.4294], ["Ga", 0.3333, 0.5, 0.4294], ["Ga", 0.5, 0.8333, 0.4294], ["Ga", 0.5, 0.3333, 0.4294], ["Ga", 0.6667, 0.6667, 0.4294], ["Ga", 0.8333, 1.0, 0.4294], ["Ga", 0.6667, 0.1667, 0.4294], ["Ga", 0.8333, 0.5, 0.4294], ["Ga", 0.0, 0.8333, 0.4294], ["Ga", 1.0, 0.3333, 0.4294], ["N", 0.0, 0.5, 0.4159], ["N", 0.1667, 0.8333, 0.4159], ["N", 0.0, 0.0, 0.4159], ["N", 0.1667, 0.3333, 0.4159], ["N", 0.3333, 0.6667, 0.4159], ["N", 0.3333, 0.1667, 0.4159], ["N", 0.5, 0.5, 0.4159], ["N", 0.6667, 0.8333, 0.4159], ["N", 0.5, 0.0, 0.4159], ["N", 0.6667, 0.3333, 0.4159], ["N", 0.8333, 0.6667, 0.4159], ["N", 0.8333, 0.1667, 0.4159], ["Ga", 0.0, 0.5, 0.3744], ["Ga", 0.1667, 0.8333, 0.3744], ["Ga", 0.0, 0.0, 0.3744], ["Ga", 0.1667, 0.3333, 0.3744], ["Ga", 0.3333, 0.6667, 0.3744], ["Ga", 0.3333, 0.1667, 0.3744], ["Ga", 0.5, 0.5, 0.3744], ["Ga", 0.6667, 0.8333, 0.3744], ["Ga", 0.5, 0.0, 0.3744], ["Ga", 0.6667, 0.3333, 0.3744], ["Ga", 0.8333, 0.6667, 0.3744], ["Ga", 0.8333, 0.1667, 0.3744], ["N", 0.1667, 0.6667, 0.3608], ["N", 0.3333, 1.0, 0.3608], ["N", 0.1667, 0.1667, 0.3608], ["N", 0.3333, 0.5, 0.3608], ["N", 0.5, 0.8333, 0.3608], ["N", 0.5, 0.3333, 0.3608], ["N", 0.6667, 0.6667, 0.3608], ["N", 0.8333, 1.0, 0.3608], ["N", 0.6667, 0.1667, 0.3608], ["N", 0.8333, 0.5, 0.3608], ["N", 0.0, 0.8333, 0.3608], ["N", 1.0, 0.3333, 0.3608], ["H", 0.3333, 1.0, 0.3392], ["H", 0.1667, 0.1667, 0.3392], ["H", 0.3333, 0.5, 0.3392], ["H", 0.5, 0.8333, 0.3392], ["H", 0.6667, 0.6667, 0.3392], ["H", 0.6667, 0.1667, 0.3392], ["H", 0.8333, 0.5, 0.3392], ["H", 0.0, 0.8333, 0.3392], ["H", 1.0, 0.3333, 0.3392], ["Ga", 0.0024, 0.5055, 0.005], ["Ga", 0.1667, 0.8411, 0.9984], ["Ga", 0.0005, 0.0078, 0.9996], ["Ga", 0.1697, 0.3394, 0.9974], ["Ga", 0.3441, 0.6726, 0.0006], ["Ga", 0.3296, 0.1698, 0.9997], ["Ga", 0.5059, 0.5028, 0.9975], ["Ga", 0.6717, 0.8412, 0.0025], ["Ga", 0.5016, 0.0096, 0.0016], ["Ga", 0.6724, 0.3403, 0.9974], ["Ga", 0.839, 0.6756, 0.0009], ["Ga", 0.831, 0.1748, 0.0015], ["N", 0.1736, 0.6733, 0.0119], ["N", 0.331, 0.0046, 0.0133], ["N", 0.168, 0.1726, 0.0139], ["N", 0.34, 0.5045, 0.0126], ["N", 0.5048, 0.8409, 0.0147], ["N", 0.5019, 0.3348, 0.0119], ["N", 0.6686, 0.6717, 0.013], ["N", 0.8345, 0.0072, 0.0147], ["N", 0.6659, 0.1761, 0.0148], ["N", 0.8362, 0.5061, 0.0142], ["N", 0.0037, 0.843, 0.0142], ["N", 0.0038, 0.3398, 0.0138], ["Ga", 0.1688, 0.669, 0.055], ["Ga", 0.3325, 0.001, 0.0547], ["Ga", 0.1668, 0.1672, 0.0547], ["Ga", 0.3343, 0.4995, 0.0541], ["Ga", 0.5009, 0.8345, 0.0556], ["Ga", 0.5002, 0.3331, 0.0539], ["Ga", 0.6662, 0.6666, 0.0548], ["Ga", 0.8341, 0.0008, 0.0555], ["Ga", 0.6664, 0.1683, 0.0553], ["Ga", 0.8321, 0.4999, 0.0555], ["Ga", 0.0008, 0.8354, 0.0549], ["Ga", 0.0012, 0.3331, 0.0553], ["N", 0.0, 0.5, 0.0686], ["N", 0.1667, 0.8333, 0.0686], ["N", 0.0, 0.0, 0.0686], ["N", 0.1667, 0.3333, 0.0686], ["N", 0.3333, 0.6667, 0.0686], ["N", 0.3333, 0.1667, 0.0686], ["N", 0.5, 0.5, 0.0686], ["N", 0.6667, 0.8333, 0.0686], ["N", 0.5, 0.0, 0.0686], ["N", 0.6667, 0.3333, 0.0686], ["N", 0.8333, 0.6667, 0.0686], ["N", 0.8333, 0.1667, 0.0686], ["Ga", 0.0, 0.5, 0.1101], ["Ga", 0.1667, 0.8333, 0.1101], ["Ga", 0.0, 0.0, 0.1101], ["Ga", 0.1667, 0.3333, 0.1101], ["Ga", 0.3333, 0.6667, 0.1101], ["Ga", 0.3333, 0.1667, 0.1101], ["Ga", 0.5, 0.5, 0.1101], ["Ga", 0.6667, 0.8333, 0.1101], ["Ga", 0.5, 0.0, 0.1101], ["Ga", 0.6667, 0.3333, 0.1101], ["Ga", 0.8333, 0.6667, 0.1101], ["Ga", 0.8333, 0.1667, 0.1101], ["N", 0.1667, 0.6667, 0.1236], ["N", 0.3333, 1.0, 0.1236], ["N", 0.1667, 0.1667, 0.1236], ["N", 0.3333, 0.5, 0.1236], ["N", 0.5, 0.8333, 0.1236], ["N", 0.5, 0.3333, 0.1236], ["N", 0.6667, 0.6667, 0.1236], ["N", 0.8333, 1.0, 0.1236], ["N", 0.6667, 0.1667, 0.1236], ["N", 0.8333, 0.5, 0.1236], ["N", 0.0, 0.8333, 0.1236], ["N", 1.0, 0.3333, 0.1236], ["Ga", 0.1667, 0.6667, 0.1651], ["Ga", 0.3333, 1.0, 0.1651], ["Ga", 0.1667, 0.1667, 0.1651], ["Ga", 0.3333, 0.5, 0.1651], ["Ga", 0.5, 0.8333, 0.1651], ["Ga", 0.5, 0.3333, 0.1651], ["Ga", 0.6667, 0.6667, 0.1651], ["Ga", 0.8333, 1.0, 0.1651], ["Ga", 0.6667, 0.1667, 0.1651], ["Ga", 0.8333, 0.5, 0.1651], ["Ga", 0.0, 0.8333, 0.1651], ["Ga", 1.0, 0.3333, 0.1651], ["N", 0.0, 0.5, 0.1787], ["N", 0.1667, 0.8333, 0.1787], ["N", 0.0, 0.0, 0.1787], ["N", 0.1667, 0.3333, 0.1787], ["N", 0.3333, 0.6667, 0.1787], ["N", 0.3333, 0.1667, 0.1787], ["N", 0.5, 0.5, 0.1787], ["N", 0.6667, 0.8333, 0.1787], ["N", 0.5, 0.0, 0.1787], ["N", 0.6667, 0.3333, 0.1787], ["N", 0.8333, 0.6667, 0.1787], ["N", 0.8333, 0.1667, 0.1787], ["Ga", 0.0, 0.5, 0.2201], ["Ga", 0.1667, 0.8333, 0.2201], ["Ga", 0.0, 0.0, 0.2201], ["Ga", 0.1667, 0.3333, 0.2201], ["Ga", 0.3333, 0.6667, 0.2201], ["Ga", 0.3333, 0.1667, 0.2201], ["Ga", 0.5, 0.5, 0.2201], ["Ga", 0.6667, 0.8333, 0.2201], ["Ga", 0.5, 0.0, 0.2201], ["Ga", 0.6667, 0.3333, 0.2201], ["Ga", 0.8333, 0.6667, 0.2201], ["Ga", 0.8333, 0.1667, 0.2201], ["N", 0.1667, 0.6667, 0.2337], ["N", 0.3333, 1.0, 0.2337], ["N", 0.1667, 0.1667, 0.2337], ["N", 0.3333, 0.5, 0.2337], ["N", 0.5, 0.8333, 0.2337], ["N", 0.5, 0.3333, 0.2337], ["N", 0.6667, 0.6667, 0.2337], ["N", 0.8333, 1.0, 0.2337], ["N", 0.6667, 0.1667, 0.2337], ["N", 0.8333, 0.5, 0.2337], ["N", 0.0, 0.8333, 0.2337], ["N", 1.0, 0.3333, 0.2337], ["H", 0.3333, 1.0, 0.2553], ["H", 0.1667, 0.1667, 0.2553], ["H", 0.3333, 0.5, 0.2553], ["H", 0.5, 0.8333, 0.2553], ["H", 0.6667, 0.6667, 0.2553], ["H", 0.6667, 0.1667, 0.2553], ["H", 0.8333, 0.5, 0.2553], ["H", 0.0, 0.8333, 0.2553], ["H", 1.0, 0.3333, 0.2553], ["Si", 0.0763, 0.6401, 0.6542], ["Si", 0.0703, 0.218, 0.7466], ["Ca", 0.9137, 0.7867, 0.6694], ["N", 0.1769, 0.4942, 0.8355], ["N", 0.1891, 0.1688, 0.6819], ["O", 0.8484, 0.0068, 0.6772], ["O", 0.5482, 0.9406, 0.8443], ["O", 0.3791, 0.741, 0.8097], ["O", 0.3631, 0.0965, 0.8262], ["O", 0.6324, 0.1605, 0.9202], ["N", 0.808, 0.1679, 0.9626], ["N", 0.5367, 0.5187, 0.636], ["N", 0.4733, 0.9449, 0.6728], ["Ca", 0.9106, 0.8278, 0.7518], ["Ca", 0.0993, 0.603, 0.726], ["Ca", 0.3062, 0.8229, 0.8783], ["Si", 0.8456, 0.6477, 0.8937], ["O", 0.0268, 0.2286, 0.8798], ["O", 0.938, 0.1185, 0.7255], ["O", 0.2887, 0.2374, 0.7939], ["Si", 0.5199, 0.2284, 0.8289], ["N", 0.6712, 0.684, 0.6821], ["Si", 0.3303, 0.2095, 0.761], ["Si", 0.1856, 0.2534, 0.88], ["Si", 0.5163, 0.8493, 0.9511], ["O", 0.7093, 0.5498, 0.9142], ["O", 0.9202, 0.5834, 0.75], ["O", 0.8119, 0.9192, 0.7794], ["Si", 0.2497, 0.5417, 0.8687], ["O", 0.4271, 0.5738, 0.7154], ["N", 0.9851, 0.0418, 0.9605], ["O", 0.2796, 0.148, 0.9589], ["N", 0.2402, 0.2281, 0.85], ["O", 0.6383, 0.3249, 0.6315], ["Ca", 0.3939, 0.4659, 0.8167], ["Si", 0.8367, 0.9968, 0.643], ["Si", 0.3871, 0.7931, 0.6561], ["O", 0.1789, 0.3023, 0.635], ["O", 0.1871, 0.7556, 0.8379], ["O", 0.9057, 0.5403, 0.8857], ["O", 0.3604, 0.037, 0.9157], ["Si", 0.4944, 0.7755, 0.8369], ["N", 0.4839, 0.9751, 0.9632], ["O", 0.8592, 0.6835, 0.9633], ["N", 0.6584, 0.0469, 0.7725], ["O", 0.8123, 0.1245, 0.632], ["Si", 0.5866, 0.1305, 0.7573], ["O", 0.1206, 0.626, 0.7892], ["N", 0.7058, 0.8332, 0.6324], ["O", 0.6709, 0.2798, 0.7441], ["O", 0.003, 0.5773, 0.9389], ["Ca", 0.4318, 0.1656, 0.6716], ["Si", 0.5728, 0.9701, 0.7009], ["O", 0.4966, 0.0064, 0.7279], ["N", 0.6584, 0.2217, 0.8356], ["N", 0.4001, 0.094, 0.7637], ["N", 0.9983, 0.0159, 0.634], ["O", 0.3962, 0.5541, 0.7728], ["O", 0.4106, 0.6931, 0.9623], ["O", 0.2932, 0.0362, 0.7091], ["O", 0.0187, 0.9034, 0.7082], ["N", 0.4289, 0.3587, 0.7439], ["Si", 0.3557, 0.4634, 0.7439], ["O", 0.9427, 0.7271, 0.795], ["O", 0.4452, 0.6828, 0.6553], ["N", 0.1674, 0.5735, 0.8965], ["O", 0.6785, 0.688, 0.7394], ["O", 0.9758, 0.5984, 0.6815], ["Si", 0.9955, 0.7208, 0.9446], ["Si", 0.767, 0.266, 0.9402], ["Si", 0.8819, 0.1877, 0.895], ["Si", 0.1399, 0.1797, 0.9471], ["O", 0.8677, 0.4554, 0.8025], ["O", 0.0962, 0.9903, 0.8151], ["Si", 0.8798, 0.1424, 0.6965], ["Si", 0.1573, 0.1506, 0.6469], ["Si", 0.2299, 0.135, 0.8227], ["O", 0.5912, 0.8448, 0.7142], ["O", 0.8048, 0.5986, 0.6354], ["N", 0.8205, 0.0902, 0.8214], ["N", 0.1811, 0.3379, 0.9585], ["O", 0.5434, 0.4993, 0.9596], ["N", 0.8984, 0.328, 0.9149], ["O", 0.6818, 0.8847, 0.9594], ["O", 0.9696, 0.7695, 0.9135], ["O", 0.3693, 0.8207, 0.6222], ["O", 0.9773, 0.2964, 0.6841], ["Si", 0.1515, 0.0586, 0.71], ["O", 0.604, 0.7399, 0.822], ["Ca", 0.827, 0.3497, 0.6649], ["Si", 0.4914, 0.0261, 0.9292], ["O", 0.9727, 0.1984, 0.7753], ["Ca", 0.6678, 0.4635, 0.7299], ["Ca", 0.9742, 0.3305, 0.8133], ["O", 0.1391, 0.8311, 0.9603], ["Si", 0.2114, 0.6459, 0.8193], ["N", 0.1991, 0.1775, 0.9123], ["Ca", 0.2037, 0.8801, 0.7976], ["Si", 0.5939, 0.6832, 0.6517], ["Si", 0.0032, 0.5046, 0.9077], ["Ca", 0.5678, 0.7806, 0.7737], ["O", 0.2285, 0.6785, 0.6683], ["O", 0.4868, 0.3103, 0.9217], ["N", 0.1599, 0.1203, 0.745], ["N", 0.4061, 0.6872, 0.8656], ["Si", 0.5966, 0.6963, 0.7117], ["O", 0.5439, 0.3817, 0.8263], ["O", 0.0979, 0.7754, 0.636], ["Si", 0.808, 0.0623, 0.7859], ["N", 0.1784, 0.3842, 0.7357], ["Si", 0.3357, 0.9749, 0.7364], ["Si", 0.6527, 0.4688, 0.6476], ["Si", 0.8375, 0.0415, 0.9494], ["Ca", 0.8575, 0.8603, 0.8251], ["Si", 0.9527, 0.5932, 0.7838], ["O", 0.4898, 0.8805, 0.9178], ["O", 0.6431, 0.4032, 0.6792], ["Si", 0.6205, 0.4389, 0.939], ["O", 0.2257, 0.8204, 0.7449], ["N", 0.7036, 0.3625, 0.9575], ["Si", 0.6954, 0.0917, 0.8412], ["O", 0.7568, 0.1263, 0.8734], ["O", 0.7204, 0.1205, 0.6985], ["O", 0.2831, 0.424, 0.8849], ["O", 0.8121, 0.6932, 0.8644], ["O", 0.0171, 0.5011, 0.6338], ["Ca", 0.3182, 0.5166, 0.9284], ["Si", 0.3392, 0.1702, 0.9248], ["Ca", 0.7749, 0.4904, 0.8399], ["O", 0.289, 0.1349, 0.6327], ["O", 0.842, 0.0526, 0.9157], ["Ca", 0.2224, 0.4035, 0.6836]]}, "definitions": "The barrier for holes is the channel's valence edge less the insulator's, and that for electrons is the insulator's conduction edge less the channel's. By our own rule, the glass's valence edge passes over one filled level for every 20 anions, which in oxides usually puts it 0.2 to 0.7 eV under the highest, and with nitrogen can put it further. Its conduction edge passes over up to as many empty levels that are spread over fewer than ten atoms.", "run_times": ["r²SCAN and HSE06 on the channel's crystal (4 atoms): 11 s on 16 vCPUs (Intel Xeon).", "melt, quench and vibrations of the glass with PET-MAD, 6 runs (124 atoms): 1,446 to 1,558 s each on 4 vCPUs (Intel Xeon).", "r²SCAN relaxation of the glass in the DFT code, 6 runs (124 atoms): 259 to 602 s each on 16 vCPUs (Intel Xeon).", "levels of the glass in the DFT code, once with HSE06 and twice with dielectric-dependent PBE0, 6 runs (124 atoms): 374 to 1,084 s each on 16 vCPUs (Intel Xeon).", "melt and quench of the insulator on the channel with PET-MAD, 10 runs (300 atoms): 548 to 1,594 s each on 16 vCPUs (AMD EPYC, Intel Xeon).", "r²SCAN relaxation of the stack in the DFT code, 10 runs (390 atoms): 411 to 1,501 s each on 16 vCPUs (Intel Xeon)."]}